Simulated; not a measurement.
{"formula": "Rb2LaNpSe4", "space_group": "P2/m", "property": "effective masses", "method": {"name": "r²SCAN+rVV10 without spin–orbit coupling or phonons, as the bare bands' conductivity masses, averaged over each edge's carriers at 300 K", "program": "The DFT code and BoltzTraP2 26.3.1", "known_error": "We have no test on magnets or on f bands, whose masses depend strongly on the functional."}, "notes": ["A carrier's mass is the harmonic mean over directions.", "The distance to the next band is the least at one k-point, among the states within 0.1 eV of the edge.", "The moments are held in their order, which a real crystal may have lost at 300 K. Another order, even of nearly the same energy, can halve or double a heavy mass.", "Values are capped at 50 mₑ. A heavier mass is only rough, and the interpolation's noise can make it far too light.", "In reality an actinide's 5f bands are much changed by spin–orbit coupling and by correlation, which are left out, so the figures for any edge that is made of them are only a rough guide.", "The remaining notes are on the crystal's structure and ground state.", "A partly filled 5f shell has several states in r²SCAN, and a calculation can end in one that is up to 0.1 eV per atom above the lowest, with another gap and another ranking of the magnetic orders.", "The ground state's moments on neptunium are the spins alone, without the orbital moments that spin–orbit coupling brings. The real moments on neptunium, and their order, may be quite different, or they may vanish.", "r²SCAN puts the filled 5f levels of neptunium too high and the empty ones too low, so the real gap may be much wider than r²SCAN's.", "With spin–orbit coupling a gap in r²SCAN+rVV10 is usually too narrow, so it needn't be nearer the real one than the gap without.", "r²SCAN+rVV10 can choose the wrong magnetic order, or give one to a crystal that really has none."], "caution": "Some of these results are doubtful; see the notes after them.", "values": {"electron_mass_mₑ": 0.59, "electron_masses_by_direction_mₑ": {"along b": 0.37, "at 9° from [101]": 0.69, "at 4° from [10−1]": 1.0}, "electron_density_of_states_mass_mₑ": 1.1, "effective_density_of_conduction_states_at_300_K_per_cm3": 2.8e+19, "distance_to_the_next_conduction_band_of_its_spin_eV": 0.04, "hole_mass_mₑ": 0.87, "hole_masses_by_direction_mₑ": {"along b": 0.3, "along [101]": 9.9, "at 5° from [10−1]": "over 50"}, "hole_density_of_states_mass_mₑ": 2.4, "effective_density_of_valence_states_at_300_K_per_cm3": 9.3e+19, "distance_to_the_next_valence_band_of_its_spin_eV": 0.28}, "structure": {"cell": {"a": 7.601, "b": 4.388, "c": 8.271, "beta": 107.82}, "sites": [["Rb", "1a", 0, 0, 0], ["Rb", "1e", 0.5, 0.5, 0], ["La", "1f", 0, 0.5, 0.5], ["Np", "1g", 0.5, 0, 0.5], ["Se", "2m", 0.2395, 0, 0.7042], ["Se", "2n", 0.2709, 0.5, 0.2985]], "relaxed_in": "r²SCAN+rVV10", "starting_structure": "a calculated one from the Alexandria database"}, "ground_state": {"method": "r²SCAN+rVV10", "program": "dft", "energy_above_hull_meV_per_atom": 1, "magnetic_order": "antiferromagnetic", "kind_of_order_is_decided_in_this_method": false}, "notes_on_the_results": {"notes": ["Holes: 0.30 mₑ along b, 9.89 along [101] and 950 at 5° from [10−1], with a harmonic mean of 0.87. Their density-of-states mass, with all bands and valleys, is 2.39 mₑ. At the edge's own wavevector, the next band of its spin lies 0.36 eV lower. Among the states within 0.1 eV of the edge, that vertical distance falls to about 0.28 eV.", "The gap of these bands, 0.98 eV, is well under HSE06's, 1.77, so a light band's mass is probably too light.", "The magnetic cell is twice as large as the crystal's primitive cell. That folds the bands, so the next band can be the same one, brought from another wavevector.", "The remaining notes are on the crystal's structure and ground state.", "The magnetic order is undecided, since the lowest states are too close to rank with confidence.", "The gap depends on the order: in r²SCAN+rVV10 and on the same k-points, another state, with a net moment of 4.0 μB per formula unit, has a gap that is 0.16 eV narrower."]}, "run_times": {"this_property": ["r²SCAN+rVV10 single point with band energies, 6 runs (16 atoms, 72 k-points, spin-polarised): from 31 s (bands at 39 k-points) to 1.8 min (bands at 320 k-points) on 16 vCPUs, summing to 8.4 min.", "BoltzTraP2, band interpolation and Boltzmann transport (16 atoms, 12 bands, 512 irreducible k-points): 26 s on 4 vCPUs (AMD EPYC).", "Together these used 2.3 vCPU-hours."]}}